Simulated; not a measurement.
{"formula": "RbKSiS3", "space_group": "C2/m", "property": "relaxed structure and formation energy", "method": {"name": "r²SCAN+rVV10", "program": "dft"}, "notes": ["A learned potential took the relaxation's first steps, and DFT finished it. No distortion of lower symmetry was looked for, except any that an order of spins or orbitals brings, so the crystal may be unstable against one.", "The hull is built from a list of measured and predicted phases of these elements, in the same method. Most of those were relaxed by a learned potential and then loosely by DFT, which in a few left the potential's cell as it was.", "A label such as S1 counts that element's sites, in the structure's order.", "The formation energy is relative to bcc Rb, bcc K, diamond Si and orthorhombic S₈.", "The gap in r²SCAN+rVV10 is typically 20 to 30% too narrow, by our tests."], "values": {"formation_energy_eV_per_atom": -1.318, "energy_above_hull_meV_per_atom": 0, "cohesive_energy_eV_per_atom": 3.95, "band_gap_eV": 3.14, "gap_is_direct": false, "least_direct_gap_eV": 3.22, "density_g_per_cm3": 2.49, "volume_Å3_per_atom": 27.68, "magnetic_order": "none", "dimensions_of_bonding": 3, "is_polar": false, "nearest_neighbours_Å": {"Si–S": 2.07, "K–S": 3.13, "Rb–S": 3.32}, "neighbours": {"Rb": "7 S at 3.32 to 3.68 Å [2 more S at 4.19 Å]", "K": "7 S at 3.13 to 3.40 Å", "Si": "4 S (1 at 2.07, 1 at 2.08 and 2 at 2.20 Å) [SiS₄ tetrahedron, angles 95 to 117°]", "S1": "2 Si at 2.20 Å (85° apart), 2 K at 3.40 Å and 2 Rb at 3.68 Å", "S2": "1 Si at 2.07 Å, 3 K (1 at 3.17 and 2 at 3.38 Å) and 2 Rb at 3.32 and 3.38 Å", "S3": "1 Si at 2.08 Å, 2 K at 3.13 and 3.14 Å and 3 Rb (1 at 3.34 and 2 at 3.39 Å)"}, "shortest_distances_of_other_pairs_Å": {"Si–Si": 2.99, "K–Si": 3.7}, "lowest_mixture_of_other_formulas": [{"formula": "K2SiS3", "space_group": "C2/m", "share_of_atoms": 0.5, "formation_energy_eV_per_atom": -1.309, "structure_is_by_analogy": true}, {"formula": "Rb2SiS3", "space_group": "C2/m", "share_of_atoms": 0.5, "formation_energy_eV_per_atom": -1.32, "structure_is_from": "the Materials Project"}], "energy_above_that_mixture_meV_per_atom": -3}, "structure": {"cell": {"a": 13.04, "b": 6.716, "c": 9.428, "beta": 126.42}, "sites": [["Rb", "4i", 0.1966, 0, 0.8143], ["K", "4i", 0.4188, 0, 0.6373], ["Si", "4i", 0.1199, 0, 0.1841], ["S", "4g", 0, 0.2411, 0], ["S", "4i", 0.1171, 0, 0.4012], ["S", "4i", 0.2977, 0, 0.2332]], "relaxed_in": "r²SCAN+rVV10", "before_relaxation": {"source": "a calculated one, made by putting other elements into a structure from the Materials Project or the Crystallography Open Database and relaxing it with the learned potential PET-OMat", "space_group": "C2/m", "cell": {"a": 13.392, "b": 6.839, "c": 9.712, "beta": 126.77}, "sites": [["Rb", "4i", 0.1922, 0, 0.8123], ["K", "4i", 0.4159, 0, 0.6306], ["Si", "4i", 0.1183, 0, 0.1799], ["S", "4g", 0, 0.2382, 0], ["S", "4i", 0.1168, 0, 0.3933], ["S", "4i", 0.2936, 0, 0.23]]}}, "notes_on_the_results": {"notes": ["Through its 4 S, Si shares an edge with 1 Si. That count leaves out Rb and K.", "No other structure of this formula was found to lie lower.", "No moments survive from a start with parallel spins.", "The band gap is indirect, from Γ to the zone-boundary point k = (1, 0, −0.5). The least direct gap lies at the zone-boundary point k = (1, 0, −0.5). Here k is in the reciprocal axes of the conventional cell."], "on_the_method": {"known_error": "On compounds with a large volume per atom in our tests, it missed measured formation enthalpies by 0.06 eV per atom and volumes by 1.7% on average. Its competing phases and elements may have used any of our builds. Put on one zero, their energies agreed within 0.13 meV per atom in nine of ten, but about one magnetic run in fifty ended in another state."}}, "run_times": {"relaxation_and_ground_state": ["The learned potential PET-MAD, first guess at the structure, which DFT may not use (12 atoms): 13 s on 4 vCPUs (Intel Xeon).", "r²SCAN+rVV10 single point (12 atoms, 36 k-points, spin-polarised): 22 s on 4 vCPUs (Intel Xeon).", "r²SCAN+rVV10 single point (12 atoms, 120 k-points): 4 s on 16 vCPUs (AMD EPYC).", "r²SCAN+rVV10 relaxation (12 atoms, 36 k-points, 6 steps): 17 s on 16 vCPUs (Intel Xeon).", "r²SCAN+rVV10 single point with band energies (12 atoms, 36 k-points, bands at 76 k-points): 8 s on 16 vCPUs (Intel Xeon).", "r²SCAN+rVV10 single point with band energies, 2 runs (12 atoms, 36 k-points, bands at 22 k-points): 17 to 18 s each on 4 vCPUs (Intel Xeon).", "Together these used 12 vCPU-minutes."]}}